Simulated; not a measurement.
{"formula": "Sc4Ag3In", "space_group": "R-3m", "property": "electric field gradients and quadrupole couplings", "method": {"name": "r²SCAN", "program": "dft", "known_error": "In our tests on 74 crystals, 83 quadrupole couplings of various elements lay typically 10% from the measured ones, and within 25% four times in five, though small ones can be far off."}, "notes": ["The gradients are for atoms at rest. Vzz is the tensor's principal value of largest size. A coupling is the size of eQVzz/h, for the isotope's tabulated quadrupole moment Q (Stone, IAEA, INDC(NDS)-0833, 2021). A site's number counts its element's sites in the structure's order.", "Spin–orbit coupling is left out, which can move the gradients at and beside In. In our tests it moved some heavy elements' by next to nothing, and Bi's in Bi₂Se₃ by over half."], "caution": "Some of these results are doubtful; see the notes after them.", "values": {"sites": {"Sc1": {"Vzz_1e21_V_per_m2": -0.11, "asymmetry": 0.0, "isotope": "45Sc", "quadrupole_coupling_size_MHz": 0.561, "highest_NQR_line_MHz": 0.12}, "Sc2": {"Vzz_1e21_V_per_m2": 0.01}, "Ag1": {"Vzz_1e21_V_per_m2": 1.25, "asymmetry": 0.0}, "Ag2": {"Vzz_1e21_V_per_m2": 0.01}, "In": {"Vzz_1e21_V_per_m2": -1.53, "asymmetry": 0.0, "Vzz_axis": "along c (towards a neighbouring Sc)", "isotope": "115In", "quadrupole_coupling_size_MHz": 28.6, "highest_NQR_line_MHz": 4.76}}}, "structure": {"cell": {"a": 4.883, "c": 23.906}, "sites": [["Sc", "6c", 0, 0, 0.1213], ["Sc", "6c", 0, 0, 0.3718], ["Ag", "3a", 0, 0, 0], ["Ag", "6c", 0, 0, 0.2477], ["In", "3b", 0, 0, 0.5]], "relaxed_in": "r²SCAN", "starting_structure": "a calculated one from the Alexandria database"}, "ground_state": {"method": "r²SCAN", "program": "dft", "energy_above_hull_meV_per_atom": 14, "magnetic_order": "none"}, "notes_on_the_results": {"notes": ["By Löwdin's projections, In's p orbital along the axis of Vzz holds 1.06 electrons, and the two across it 1.04 each on average. These counts move charge from anions to cations, so they compare only between sites with like neighbours, and to about 0.03 electron. In our tests an imbalance of under 0.2 electron followed the gradient poorly.", "At Sc1, Sc2, Ag1 and Ag2, a coarser mesh of k-points may change the gradient by up to a quarter, or by 0.04 × 10²¹ V/m² where it is small.", "At Sc2 the asymmetry comes out as 0.00, and 45Sc's coupling and highest NQR line as 0.073 and 0.016 MHz. Only Vzz is given as a value, and it shows only that the gradient is near zero, since in a metal so small a one may be mostly the k-mesh's noise.", "At Ag2 the asymmetry comes out as 0.00. Only Vzz is given as a value, and it shows only that the gradient is near zero, since in a metal so small a one may be mostly the k-mesh's noise."]}, "run_times": {"this_property": ["r²SCAN single point with electric field gradients, 2 runs (8 atoms): 14 s (1,323 k-points) and 19 s (2,916 k-points) on 16 vCPUs (AMD EPYC).", "r²SCAN single point (8 atoms, 500 k-points): 14 s on 4 vCPUs (AMD EPYC).", "Together these used 9.7 vCPU-minutes."]}}